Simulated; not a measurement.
{"property": "capture of carriers at a defect's level", "host": "α-Al₂O₃", "formula": "Al2O3", "space_group": "R-3c", "defect": "F on a site of O next to Zr on a site of Al", "symbol": "F_O–Zr_Al", "level": "(0/-1)", "method": "Every value is calculated by DFT, and not measured, in our plane-wave PAW DFT code. Each is under its method's name: the screened hybrid HSE06; DD-r²SCAN, which is r²SCAN with a share of 1/ε∞ = 0.322 of unscreened exact exchange; the middle-range hybrid HISS; or plain r²SCAN, whose gap is too narrow. The cell has 190 sites, on r²SCAN's lattice, with one mean-value k-point and smooth cutoffs centred on 510 eV (HSE06 and HISS) and 570 eV (DD-r²SCAN and r²SCAN). Each charge's start came from a search of many sites, shapes and spins in r²SCAN and HSE06, on an earlier build. HSE06 relaxed those starts. To find two states that a downhill path joins, one charge's structure is then given the other charge and relaxed. Each method relaxed both states at those spins, and followed each along the line through the minima, with closed shells kept unpolarised. Lower electronic states were searched for at both minima's structures, and not at the other points. The points take a looser SCF tolerance than the default, which moved a test's energy by under 0.2 meV. Where the carrier leaves its orbital on the defect, the difference of the two curves is extended as a straight line. Levels have Kumagai and Oba's correction (Phys. Rev. B 89, 195205), and count from that method's own band edges. The ions beyond the cell are added, as a second vibration that a point charge displaces, to the relaxation energies, Huang–Rhys factors, light, barriers and cross-sections. Cross-sections follow Alkauskas, Yan and Van de Walle (Phys. Rev. B 90, 075202), on each method's anharmonic curves. All take HSE06's electron–phonon coupling with the bands within 26 meV of the edge, uncorrected for the cell's charge, and a point charge's Sommerfeld factor at HSE06's harmonic mean mass. That analysis is by our own code. There is no spin–orbit coupling, dispersion term, vibrational entropy or narrowing of the gap by vibrations.", "lab_check": {"result": "This kind missed most of the marks that were set before it was compared with measurements. Only its levels passed. The figures are HSE06's, mostly for Si, Ge and GaN, and no gate oxide or silicon nitride was checked.", "levels": "Passed in HSE06 and DD-r²SCAN, and missed in the other two. 55 of 57 were found, and missed by 0.13 eV on average (10% of the gap), and by up to 0.67. DD-r²SCAN's missed by 0.13, HISS's by 0.18 and r²SCAN's by 0.28. Differences within a host missed by 0.14 eV, which is 90% of their mean size, though those over 0.2 eV had the right sign in 93% of pairs. The only three in oxides (Ga₂O₃ and ZnO) were all about 0.4 eV too shallow (34 to 71% of their depth). HSE06's gaps of GaN and AlN are 8% too narrow, and the other hybrids' 5 to 16% too wide. Oxides' gaps may be further off.", "relaxation_energies": "Missed. 20 were too large by 0.17 eV on average (53% of the measured mean), as an offset and not a factor, and the other hybrids' were larger still. In GaN about 0.07 eV of that comes from how the measured ones are defined. Changes within a host were good to 28%, and those over 0.1 eV had the right sign in 96% of pairs. Ten phonon energies were 37% too low, largely as they leave out the ions beyond the cell.", "light": "Missed. All 16 energies were too low, by 0.45 eV on average (17%; DD-r²SCAN's missed by 12% and HISS's by 11%) and by up to 1.3 in ZnO, though changes over 0.2 eV within a host all had the right sign. Ten widths in GaN were within 11% on average, but their order was unreliable.", "cross_sections": "Missed badly. 30 of 44 got a value. The 16 that release under three times their relaxation energy were off by a median factor of 10, and by up to 10⁵. The other 14 were off by a median factor of about 6,000, and by up to 10¹⁰ or more, nearly all too low, as were all 7 at attractive centres.", "barriers": "Missed. The cross-sections' own had a value for only 11, which missed by 0.02 eV on average, or as much as their size. Of the 16 classical barriers on the curves, 8 were under 0.1 eV, and the rest were 0.12 to 2.3 eV. So a high barrier or a small cross-section here doesn't show that the real capture is slow."}, "known_error": "A random sample, of 69 levels of 25 defects, was repeated in HSE06 in a cell about twice as large, at one k-point. In gaps over 2 eV the levels moved by 0.3% of the gap on average, the relaxation energies by 1.5% of their mean and the barriers by 5% of theirs. In narrower gaps those were 1.3%, 7% and 27%, the last mostly in a few cases. Cross-sections typically moved under twofold, but at worst by over 10⁵ (in Ge). By the later, fuller set of those repeats, about one in nine distances between the minima, and one in seven Huang–Rhys factors, moved by 10% or more. Searching 26 crossings in all coordinates changed their barriers by about 20% of their mean, and lowered 5 by over 0.1 eV. In a small cell, VASP's HSE06 repeated 172 sums of the two relaxation energies to 0.3% of their mean in the wider gaps, and to 0.5% in the narrower. In one more it ended in another electronic state, and was 55% higher. A barrier that rests on an extended curve is rough. Searching 61 defects again, with three times the random moves, found a lower state at 7 of their 183 stable charges (4%).", "definitions": "Q is the mass-weighted distance along the straight line from the higher charge's minimum (x = 0) to the lower's (x = 1). A charge's relaxation energy is its energy at the other's structure above its own minimum. Its phonon energy is from the cell's curvature along Q about that minimum, and its Huang–Rhys factor counts the phonons in its relaxation. A barrier on the curves is the least classical energy at which the two states meet, with the carrier at its band's edge. Tunnelling or a crossing off the line can make a real activation energy far lower, and a repulsive centre's field adds to it. Marcus's is (released − λ)²/4λ, for the mean relaxation energy λ, where the two are within twofold. A capture is inverted if it releases more than the final charge's relaxation energy. Light's energies are vertical ones, between the level and that band's edge. They're given where they lie in the gap and both charges keep the carrier on the defect, and don't show that it glows. A width is at half height, for a Gaussian. It takes one vibration along the line for all those in the cell, and so is narrower than they would give wherever soft and stiff ones both take part. A cross-section is for direct capture by many phonons alone, into one final structure, and is the coefficient over √(3kT/m), with the density-of-states mass. It leaves out capture through excited or hydrogen-like states, other vibrations, Auger capture and light, so a real one can be far larger. The carrier is taken to be in its band, though many oxides trap holes by themselves. A host's atom between the sites, with an empty site beside it, has sometimes just swung aside by about 1 Å, with its bonds whole. A small v is a vacancy.", "notes_with_values_in_HSE06_unless_they_name_another_method": ["Some of these results are doubtful; see the notes after them."], "band_gap_eV": {"HSE06": 8.11, "DD-r²SCAN": 10.15, "HISS": 9.45, "r²SCAN": 7.15}, "level_above_valence_band_eV": {"HSE06": 6.32, "DD-r²SCAN": 7.48, "HISS": 7.01, "r²SCAN": 5.51}, "distance_between_the_minima_u½Å": {"HSE06": 2.17, "DD-r²SCAN": 2.72, "HISS": 1.85, "r²SCAN": 2.56}, "longest_move_of_an_atom_Å": {"HSE06": 0.31, "DD-r²SCAN": 0.45, "HISS": 0.26, "r²SCAN": 0.37}, "part_of_each_relaxation_energy_from_ions_beyond_the_cell_eV": 0.39, "states": [{"charge": 0, "net_spin_μB": 0, "structure_in_HSE06": "One Zr lies on a 6-fold site of Al, with 5 O at 2.02 to 2.27 Å and 1 F at 2.04 Å. One F lies between the sites, with 1 Al at 1.69 Å and 1 Zr at 2.04 Å. A 4-fold site of O is empty, 1.62 Å from the Zr and 1.08 Å from the F. Those two atoms are 2.04 Å apart.", "relaxation_energy_eV": {"HSE06": 1.31, "DD-r²SCAN": 1.32, "HISS": 1.27, "r²SCAN": 1.42}, "phonon_energy_meV": {"HSE06": 41, "DD-r²SCAN": 32, "HISS": 46, "r²SCAN": 38}, "Huang_Rhys_factor": {"HSE06": 26.0, "DD-r²SCAN": 33.0, "HISS": 22.0, "r²SCAN": 30.0}}, {"charge": -1, "net_spin_μB": 1, "structure_in_HSE06": "One Zr lies 0.33 Å from a 6-fold site of Al, with 5 O at 2.06 to 2.37 Å and 1 F at 2.11 Å. One F lies between the sites, with 1 Al at 1.72 Å, 1 Zr at 2.11 Å and 2 O at 2.23 to 2.24 Å. A 4-fold site of O is empty, 1.53 Å from the Zr and 1.36 Å from the F. Those two atoms are 2.11 Å apart.", "relaxation_energy_eV": {"HSE06": 1.14, "DD-r²SCAN": 1.53, "HISS": 1.18, "r²SCAN": 1.16}, "phonon_energy_meV": {"HSE06": 38, "DD-r²SCAN": 40, "HISS": 45, "r²SCAN": 34}, "Huang_Rhys_factor": {"HSE06": 23.0, "DD-r²SCAN": 32.0, "HISS": 21.0, "r²SCAN": 26.0}}], "electron_capture": {"reaction": "F_O–Zr_Al(0) + e⁻ → F_O–Zr_Al(-1)", "centre": "neutral", "energy_released_eV": {"HSE06": 1.79, "DD-r²SCAN": 2.67, "HISS": 2.44, "r²SCAN": 1.64}, "barrier_rests_on_an_extended_curve_in": "DD-r²SCAN", "barrier_on_the_curves_eV": {"r²SCAN": 0.07}, "Marcus's_barrier_eV": {"HSE06": 0.07, "DD-r²SCAN": 0.27, "HISS": 0.3, "r²SCAN": 0.02}, "emitted_light_eV": {"HSE06": 0.65, "DD-r²SCAN": 1.15, "HISS": 1.26, "r²SCAN": 0.48}, "its_width_at_0_K_eV": {"DD-r²SCAN": 0.66, "HISS": 0.64}, "absorbed_light_that_frees_the_carrier_eV": {"HSE06": 3.11, "DD-r²SCAN": 4.0, "HISS": 3.7, "r²SCAN": 3.05}, "direct_multiphonon_cross_section_at_300_K_cm²": {"HSE06": 4.8e-18, "DD-r²SCAN": 4.5e-19, "HISS": 3.5e-20, "r²SCAN": 1.7e-17}, "its_range_among_the_hybrids_in_decades": 2.1, "in_HSE06": {"coupling_eV_per_u½Å": 0.0029, "coupling_taken_at": "F_O–Zr_Al(-1)", "Sommerfeld_factor_at_300_K": 1.0, "coefficient_at_300_K_cm³_per_s": 9e-11, "cross_section_cm²": {"150 K": 5.2e-18, "450 K": 5.3e-18}, "its_activation_energy_near_300_K_eV": 0.0}}, "hole_capture": {"reaction": "F_O–Zr_Al(-1) + h⁺ → F_O–Zr_Al(0)", "centre": "attractive", "energy_released_eV": {"HSE06": 6.32, "DD-r²SCAN": 7.48, "HISS": 7.01, "r²SCAN": 5.51}, "barrier_rests_on_an_extended_curve_in": "DD-r²SCAN", "barrier_on_the_curves_eV": {"HSE06": "over 2.5", "DD-r²SCAN": "over 2.5", "HISS": "over 2.5", "r²SCAN": "over 2.5"}, "Marcus's_barrier_eV": {"HSE06": "over 2.5", "DD-r²SCAN": "over 2.5", "HISS": "over 2.5", "r²SCAN": "over 2.5"}, "emitted_light_eV": {"HSE06": 5.01, "DD-r²SCAN": 6.15, "HISS": 5.74, "r²SCAN": 4.1}, "its_width_at_0_K_eV": {"HSE06": 0.67, "DD-r²SCAN": 0.63, "HISS": 0.68, "r²SCAN": 0.66}, "absorbed_light_that_frees_the_carrier_eV": {"HSE06": 7.46, "DD-r²SCAN": 9.0, "HISS": 8.19, "r²SCAN": 6.67}, "doubts_on_the_cross_section": "In HSE06 the capture releases over three times its relaxation energy, where one vibration gives far too little, and other routes usually take over. An attractive centre often captures much faster through its hydrogen-like states.", "direct_multiphonon_cross_section_at_300_K_cm²": {"HSE06": "under 1e-24", "DD-r²SCAN": "under 1e-24", "HISS": "under 1e-24", "r²SCAN": "under 1e-24"}, "in_HSE06": {"coupling_eV_per_u½Å": 0.014, "coupling_taken_at": "F_O–Zr_Al(0)", "Sommerfeld_factor_at_300_K": 15.0}}, "agreement_between_methods": {"the_level_lies": {"in the gap's upper half": "HSE06, DD-r²SCAN, HISS and r²SCAN"}, "the_lower_barrier_on_the_curves_is": {"the electron's": "HSE06, DD-r²SCAN, HISS and r²SCAN"}, "the_electron's_capture_is": {"inverted": "HSE06, DD-r²SCAN, HISS and r²SCAN"}, "the_hole's_capture_is": {"inverted": "HSE06, DD-r²SCAN, HISS and r²SCAN"}, "range_of_λ_among_the_hybrids_as_percent_of_its_mean": 16}, "atoms_in_HSE06": {"orbital_that_takes_the_carrier": "By Löwdin's projections at x = 0.5 and one k-point, which can make like atoms differ, it has 71% on Zr1 (mostly d) and 5% on Al2 (mostly p), and 0% on the half of the atoms that is furthest from the defect.", "bonds_and_near_distances_that_change_most_Å_from_0_to_-1": ["O5–Zr1 2.267 → 2.373", "Al1–O11 1.798 → 1.883", "Zr1–F1 2.045 → 2.112", "Al2–O12 1.875 → 1.939", "O9–Al2 1.972 → 2.036", "O2–Zr1 2.063 → 2.126"], "columns": "atom | place at x = 0, in Å from the defect's middle | move to x = 1, in Å | moments at x = 0 and 1, in μB | Bader charges likewise", "nearest_atoms": ["Zr1 | 0.32 1.09 -0.30 | -0.06 -0.07 0.01 | 0.00 0.59 | 1.68 1.67", "F1 | 0.15 -0.93 -0.07 | 0.10 -0.15 -0.25 | 0.00 0.05 | -0.90 -0.94", "Al1 | 0.60 -1.76 1.32 | -0.08 0.12 -0.04 | 0.00 0.05 | 2.59 2.58", "Al2 | -1.93 -0.11 1.63 | 0.09 0.00 -0.01 | 0.00 0.03 | 2.43 1.83", "O1 | -0.38 2.86 0.41 | -0.01 -0.01 0.01 | 0.00 0.01 | -1.63 -1.64", "Al3 | -2.06 -0.12 -0.94 | 0.02 -0.04 -0.02 | 0.00 0.06 | 2.49 2.47", "O2 | 2.25 1.05 0.43 | 0.01 -0.02 0.00 | 0.00 0.03 | -1.63 -1.66", "O3 | -1.08 1.19 -1.90 | -0.03 -0.01 -0.03 | 0.00 0.04 | -1.65 -1.67", "O4 | 1.27 -0.04 -1.91 | 0.04 0.04 -0.05 | 0.00 0.00 | -1.64 -1.65", "O5 | 1.14 2.53 -1.85 | 0.03 0.02 -0.02 | 0.00 0.01 | -1.66 -1.68", "O6 | 2.28 -1.51 0.46 | 0.01 0.02 0.02 | 0.00 0.00 | -1.72 -1.71", "O7 | -0.28 -3.16 0.43 | -0.03 0.00 0.01 | 0.00 0.00 | -1.72 -1.72", "O8 | -1.25 -1.64 -1.82 | -0.04 -0.02 -0.05 | 0.00 0.00 | -1.71 -1.72", "O9 | -2.66 -1.42 0.36 | -0.02 -0.03 -0.02 | 0.00 0.00 | -1.75 -1.75", "O10 | 1.18 -0.29 2.48 | 0.04 -0.02 0.09 | 0.00 0.04 | -1.73 -1.75", "O11 | 1.21 -2.88 2.59 | -0.01 0.04 -0.03 | 0.00 0.00 | -1.73 -1.73", "O12 | -3.57 -0.27 2.53 | 0.02 0.00 -0.01 | 0.00 0.00 | -1.72 -1.72"]}, "curves_in_HSE06": {"columns": "x | Q in u½Å | the cell's energy in eV above its own minimum, of F_O–Zr_Al(0) | of F_O–Zr_Al(-1). Brackets mark a point that the curve leaves out, as one charge's electrons are changing their state there or before it, and a dash one that wasn't obtained.", "points": ["-1.57 | -3.41 | 2.608 | (4.813)", "-1.17 | -2.53 | 1.409 | (3.494)", "-0.78 | -1.69 | 0.610 | 2.338", "-0.39 | -0.84 | 0.147 | 1.420", "0.00 | 0.00 | 0.000 | 0.747", "0.25 | 0.54 | 0.059 | 0.426", "0.50 | 1.08 | 0.234 | 0.193", "0.75 | 1.63 | 0.520 | 0.049", "1.00 | 2.17 | 0.917 | 0.000", "1.42 | 3.08 | 1.839 | 0.155", "1.82 | 3.95 | 3.023 | 0.622", "2.21 | 4.78 | 4.487 | 1.423", "2.59 | 5.62 | 6.311 | 2.630"]}, "host_crystal": {"primitive_cell_Å": ["-4.7596 0.0000 0.0000", "2.3798 -4.1219 0.0000", "-2.3798 1.3740 4.3321"], "supercell_matrix": [[-2, -3, -1], [0, 2, -1], [3, 0, -1]], "nearest_image_Å": 12.7, "means_over_directions_in_r²SCAN": {"optical_permittivity": 3.1, "static_permittivity": 10.1, "mean_longitudinal_optical_phonon_meV": 108}, "masses_of_one_band_and_valley_in_HSE06": {"electron": {"density_of_states": 0.38, "harmonic_mean": 0.38}, "hole": {"density_of_states": 2.1, "harmonic_mean": 0.9}}}, "notes_on_the_results": {"notes_with_values_in_HSE06_unless_they_name_another_method": ["This F_O–Zr_Al(0) lies 0.34 eV above the lowest that was found at that charge, and so is metastable. The level between the two charges' lowest states is at 6.66 eV from the valence band's edge.", "In F_O–Zr_Al(0), F has left its site.", "In F_O–Zr_Al(-1), F has left its site."]}, "run_times": ["HSE06 relaxation and search for lower electronic states in our DFT code, 4 runs (190 atoms): 26 to 58 s each on one H100.", "HSE06 in our DFT code: both charges' relaxations, the points of both curves, and the searches for lower electronic states (190 atoms): 233 s on one H100.", "HSE06 relaxation of the perfect supercell, and band edges in the primitive cell, in our DFT code (190 atoms): 22 s on one H200.", "HSE06 electron–phonon couplings with the band edges in our DFT code (190 atoms): 111 s on one H100.", "DD-r²SCAN in our DFT code: both charges' relaxations, the points of both curves, and the searches for lower electronic states (190 atoms): 416 s on one H100.", "DD-r²SCAN relaxation of the perfect supercell, and band edges in the primitive cell, in our DFT code (190 atoms): 15 s on one H100.", "HISS in our DFT code: both charges' relaxations, the points of both curves, and the searches for lower electronic states (190 atoms): 302 s on one H100.", "HISS relaxation of the perfect supercell, and band edges in the primitive cell, in our DFT code (190 atoms): 28 s on one H200.", "r²SCAN in our DFT code: both charges' relaxations, the points of both curves, and the searches for lower electronic states (190 atoms): 849 s on 32 vCPUs (Intel Xeon 6975P-C).", "r²SCAN relaxation of the perfect supercell, and band edges in the primitive cell, in our DFT code (190 atoms): 20 s on 32 vCPUs (Intel Xeon)."]}